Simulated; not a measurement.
{"material": "amorphous Sn₅₇In₂₀Si₁₄Zn₉ oxide", "nominal_atomic_percent": {"In": 7.12, "O": 64.41, "Si": 4.98, "Sn": 20.28, "Zn": 3.2}, "how_its_cells_were_made": "The learned potential PET-MAD-S 1.6 cooled 6 melts of about 99 atoms (starting temperature 3300 to 3900 K) at 72 to 86 K/ps, with its pressure corrected to DFT's, to 45% of their starting temperature, and then to 300 K in a few ps. VASP, in r²SCAN+rVV10 without spin, then relaxed each glass's atoms and volume at 0 K. Springs kept the hot anions from pairing. So fast a quench leaves more disorder than a real glass has, and the composition may really crystallise or unmix.", "cell": "Number 2 of 6. One cell's values scatter about the glass's.", "atoms_in_the_cell": {"In": 6, "O": 62, "Si": 5, "Sn": 20, "Zn": 3}, "structure": {"method": "A learned potential's quench, last relaxed in r²SCAN+rVV10 by our DFT code.", "cubic_cell_side_angstrom": 10.821, "positions_angstrom": {"In": [[6.56, 8.59, 0.16], [10.24, 3.47, 8.72], [5.96, 4.67, 0.89], [1.41, 0.52, 5.88], [2.0, 4.74, 0.04], [7.42, 0.71, 9.87]], "O": [[1.58, 6.86, 4.45], [8.66, 10.05, 3.06], [0.23, 4.95, 7.31], [1.39, 2.65, 6.07], [10.31, 6.69, 10.18], [4.71, 1.62, 8.37], [5.32, 9.29, 4.42], [6.24, 3.36, 9.94], [10.58, 9.01, 4.49], [3.44, 4.33, 5.01], [2.96, 9.28, 2.01], [10.28, 1.75, 2.27], [1.68, 1.54, 1.09], [10.26, 1.03, 4.92], [9.41, 7.38, 7.6], [6.79, 0.91, 1.74], [10.62, 10.74, 10.61], [4.83, 0.78, 3.28], [1.78, 0.55, 3.74], [8.85, 2.12, 10.12], [0.63, 8.71, 9.3], [10.24, 6.18, 2.8], [2.95, 2.86, 10.11], [5.22, 10.37, 6.87], [8.07, 7.2, 3.99], [2.02, 6.78, 1.39], [8.26, 4.56, 1.26], [1.01, 7.95, 6.73], [2.61, 9.26, 5.2], [5.35, 3.21, 2.18], [4.34, 1.21, 0.78], [5.86, 6.79, 5.53], [3.73, 1.75, 5.71], [3.26, 3.89, 7.45], [2.22, 4.15, 2.01], [2.1, 6.16, 9.21], [0.64, 1.83, 9.13], [4.1, 7.08, 2.92], [4.27, 7.83, 0.29], [6.42, 5.62, 2.79], [0.65, 4.0, 3.97], [4.13, 5.09, 10.57], [6.37, 8.87, 2.21], [5.09, 5.56, 8.2], [5.75, 10.31, 9.98], [8.17, 9.79, 6.02], [5.92, 3.57, 6.73], [8.6, 4.77, 8.9], [2.39, 10.64, 7.55], [0.08, 3.92, 10.73], [8.26, 9.53, 10.1], [8.7, 7.64, 1.09], [7.36, 1.39, 7.74], [10.49, 10.59, 7.21], [9.45, 2.69, 6.89], [0.0, 9.19, 1.88], [7.03, 1.14, 4.98], [6.67, 6.49, 10.54], [3.43, 6.99, 6.35], [2.75, 0.07, 10.02], [8.74, 4.26, 4.78], [4.4, 8.43, 8.38]], "Si": [[2.92, 1.44, 0.09], [5.35, 1.66, 1.94], [2.95, 3.14, 6.03], [2.2, 7.72, 5.63], [3.34, 7.74, 1.65]], "Sn": [[8.72, 0.87, 6.27], [0.38, 6.8, 8.32], [10.57, 1.89, 0.29], [4.24, 10.46, 8.63], [9.5, 8.1, 2.96], [0.93, 10.68, 8.91], [3.5, 10.14, 3.65], [4.7, 5.32, 6.24], [10.49, 3.86, 5.66], [1.38, 5.62, 3.01], [8.58, 5.83, 10.58], [5.62, 1.5, 6.5], [5.97, 7.39, 3.59], [10.56, 0.0, 3.2], [9.83, 8.79, 6.36], [4.5, 3.56, 9.0], [10.03, 8.81, 10.78], [8.39, 5.25, 3.17], [6.77, 10.56, 3.44], [4.04, 6.79, 9.39]], "Zn": [[5.1, 8.47, 6.42], [1.38, 2.54, 2.82], [7.3, 3.57, 8.19]]}}, "density": {"method": "The volume that VASP's r²SCAN+rVV10 gave after the learned potential's quench.", "known_error": "It was 4% from the measured density (root mean square) in 45 oxide glasses and dense films.", "g_per_cm3": 5.76}, "thermal_conductivity": {"method": "Calculated by the harmonic theory of Allen and Feldman, in r²SCAN+rVV10 without spin, by our plane-wave PAW DFT code. That relaxed the cell's atoms again at its volume, to 0.003 eV/Å, and found its force constants by perturbation theory, at 500 eV and Γ. They were interpolated to 4×4×4 wavevectors, with the long-ranged forces of the Born charges. A mode's diffusivity sums its couplings to the others by the heat flux, and we gave that sum's delta function a Gaussian's standard deviation of 1.2 meV, which is four spacings of the lower half of the modes. The modes have Bose–Einstein statistics, and the structure is frozen at every temperature. Anharmonicity, the long free paths of sound waves, any electrons' heat and a film's interfaces are left out.", "known_error": "It usually reads low, and it failed its check on films. For about 55 bulk oxide glasses at room temperature, it gave a median 0.8 of the measured value, and 0.65 to 1.1 for eight in ten. About a quarter of those were measured as diffusivities, which we multiplied by our own heat capacities. For 19 oxide and nitride films the median was 0.8 too, but that range was 0.5 to 1.6, and it predicted the changes between one laboratory's films no better than assuming none. In–Zn and In–Ga–Zn oxides read 0.45 to 0.75, and no oxide of Hf or Zr could be checked. Other temperatures are nearly unchecked, and the cold values can be much lower still, as Si₃N₄'s was at 100 K.", "at_300_k_w_per_m_k": 0.669, "along_x_y_and_z_at_300_k_w_per_m_k": [0.619, 0.694, 0.694], "by_temperature_w_per_m_k": {"100 K": 0.374, "150 K": 0.492, "200 K": 0.573, "250 K": 0.63, "300 K": 0.669, "400 K": 0.718, "500 K": 0.745, "600 K": 0.761}}, "dielectric_response": {"method": "Perturbation theory in r²SCAN+rVV10 by our DFT code, on a shifted 2×2×2 mesh, with the ions' part from the harmonic modes at Γ. One soft mode can dominate that part in a cell.", "known_error": "These weren't themselves checked against measurements. In 356 oxide cells both constants were a median 2% above those of a method in VASP, whose static constant erred by about 25% against measured oxides. That one was 1.6 to 1.8 times too high for five of nine films with much La or Zr, and only 0.4 to 0.6 of the four highest measured constants, those of Nb₂O₅, SrTa₂O₆, LaLuO₃ and a bismuth borate.", "electronic_dielectric_constant": 3.8, "static_dielectric_constant": 11.8, "mean_born_charges_e": {"In": 3.29, "O": -1.97, "Si": 3.33, "Sn": 3.95, "Zn": 2.25}}, "run_times": ["r²SCAN+rVV10 relaxation, perturbation theory with a field and Allen–Feldman sums in our DFT code (96 atoms): 596 s on 16 vCPUs (AMD EPYC)."]}